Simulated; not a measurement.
{"series": "Ions by the loss of NH2 from AlMe₃₋ₙ(NH2)ₙ, in the gas", "what_changes": "the number of Me ligands that NH2 replaces, n", "about": "These values are gathered from the members' own records, and the series may have further members that aren't given here. A pair of members is compared in the methods that have both. The methods disagree on it if two put it in opposite orders, each by more than any stated margin, and it's otherwise too close to tell if one is within that margin. Signs are counted likewise. A percentage is null where the mean size is within the margin. Agreement between methods doesn't show that they're right.", "quantities": [{"quantity": "the threshold at 0 K of dissociative attachment, with the electron on what is lost, in eV", "methods_and_checks": ["A threshold is the least energy that an electron has to bring for the parts at rest, with no barrier or resonance calculated, and a negative one means that the step gives out energy. Single points in PySCF, in a triple-zeta basis with diffuse functions (quadruple zeta for CCSD(T)), on ωB97X-D3(BJ) structures, with a shared spin–orbit shift and, unless the value is vertical, zero-point energy. A member may never have been made. Each ion has the lowest form that any start reached. Other isomers weren't searched for, and may lie lower. Thresholds of attachment aren't checked against measurements."], "members": [{"member": "e⁻ + AlMe2(NH2) → AlMe2 + NH2⁻", "ωB97M-V": 4.1, "PBE0-D3(BJ)": 3.94, "r²SCAN-D4": 3.9, "B2GP-PLYP-D3(BJ)": 4.01, "CCSD(T)": 3.99}, {"member": "e⁻ + AlMe(NH2)2 → AlMe(NH2) + NH2⁻", "ωB97M-V": 4.04, "PBE0-D3(BJ)": 3.86, "r²SCAN-D4": 3.82, "B2GP-PLYP-D3(BJ)": 3.93, "CCSD(T)": 3.91}, {"member": "e⁻ + Al(NH2)3 → Al(NH2)2 + NH2⁻", "ωB97M-V": 4.03, "PBE0-D3(BJ)": 3.84, "r²SCAN-D4": 3.79, "B2GP-PLYP-D3(BJ)": 3.9, "CCSD(T)": 3.88}], "agreement": {"margin": 0.05, "all methods": {"on_each_member's_sign": {"agree": 3, "disagree": 0}, "on_each_pair's_order": {"agree": 2, "disagree": 0, "too_close_to_tell": 1}}, "PBE0-D3(BJ) against ωB97M-V": {"on_each_member's_sign": {"agree": 3, "disagree": 0}, "on_each_pair's_order": {"agree": 2, "disagree": 0, "too_close_to_tell": 1}, "mean_difference": -0.177, "mean_absolute_difference_as_percent_of_the_mean_size": 4.4, "mean_absolute_difference_in_changes_between_members_as_percent_of_their_mean_size": null}, "r²SCAN-D4 against ωB97M-V": {"on_each_member's_sign": {"agree": 3, "disagree": 0}, "on_each_pair's_order": {"agree": 2, "disagree": 0, "too_close_to_tell": 1}, "mean_difference": -0.22, "mean_absolute_difference_as_percent_of_the_mean_size": 5.4, "mean_absolute_difference_in_changes_between_members_as_percent_of_their_mean_size": null}, "B2GP-PLYP-D3(BJ) against ωB97M-V": {"on_each_member's_sign": {"agree": 3, "disagree": 0}, "on_each_pair's_order": {"agree": 2, "disagree": 0, "too_close_to_tell": 1}, "mean_difference": -0.11, "mean_absolute_difference_as_percent_of_the_mean_size": 2.7, "mean_absolute_difference_in_changes_between_members_as_percent_of_their_mean_size": null}, "CCSD(T) against ωB97M-V": {"on_each_member's_sign": {"agree": 3, "disagree": 0}, "on_each_pair's_order": {"agree": 2, "disagree": 0, "too_close_to_tell": 1}, "mean_difference": -0.13, "mean_absolute_difference_as_percent_of_the_mean_size": 3.2, "mean_absolute_difference_in_changes_between_members_as_percent_of_their_mean_size": null}}}, {"quantity": "the threshold at 0 K of dissociative ionisation, in eV", "methods_and_checks": ["A threshold is the least energy that an electron has to bring for the parts at rest, with no barrier or resonance calculated, and a negative one means that the step gives out energy. Single points in PySCF, in a triple-zeta basis with diffuse functions (quadruple zeta for CCSD(T)), on ωB97X-D3(BJ) structures, with a shared spin–orbit shift and, unless the value is vertical, zero-point energy. A member may never have been made. Each ion has the lowest form that any start reached. Other isomers weren't searched for, and may lie lower. The check that follows covers only the members that are marked as within it. On 16 measured thresholds of dissociative ionisation (of halomethanes, three hydrides and three carbonyls), ωB97M-V is off by a mean of 0.25 eV (2.1%), which passes the limit of 3% that was set beforehand, as do its trends."], "members": [{"member": "e⁻ + AlMe2(NH2) → AlMe2⁺ + NH2 + 2 e⁻", "ωB97M-V": 10.76, "PBE0-D3(BJ)": 10.67, "r²SCAN-D4": 10.7, "B2GP-PLYP-D3(BJ)": 10.75, "CCSD(T)": 10.88}, {"member": "e⁻ + AlMe(NH2)2 → AlMe(NH2)⁺ + NH2 + 2 e⁻", "ωB97M-V": 10.94, "PBE0-D3(BJ)": 10.86, "r²SCAN-D4": 10.88, "B2GP-PLYP-D3(BJ)": 10.93, "CCSD(T)": 11.05}, {"member": "e⁻ + Al(NH2)3 → Al(NH2)2⁺ + NH2 + 2 e⁻", "ωB97M-V": 11.17, "PBE0-D3(BJ)": 11.09, "r²SCAN-D4": 11.09, "B2GP-PLYP-D3(BJ)": 11.16, "CCSD(T)": 11.25}], "agreement": {"margin": 0.05, "all methods": {"on_each_member's_sign": {"agree": 3, "disagree": 0}, "on_each_pair's_order": {"agree": 3, "disagree": 0}}, "PBE0-D3(BJ) against ωB97M-V": {"on_each_member's_sign": {"agree": 3, "disagree": 0}, "on_each_pair's_order": {"agree": 3, "disagree": 0}, "mean_difference": -0.0833, "mean_absolute_difference_as_percent_of_the_mean_size": 0.8, "mean_absolute_difference_in_changes_between_members_as_percent_of_their_mean_size": 2.4}, "r²SCAN-D4 against ωB97M-V": {"on_each_member's_sign": {"agree": 3, "disagree": 0}, "on_each_pair's_order": {"agree": 3, "disagree": 0}, "mean_difference": -0.0667, "mean_absolute_difference_as_percent_of_the_mean_size": 0.6, "mean_absolute_difference_in_changes_between_members_as_percent_of_their_mean_size": 4.9}, "B2GP-PLYP-D3(BJ) against ωB97M-V": {"on_each_member's_sign": {"agree": 3, "disagree": 0}, "on_each_pair's_order": {"agree": 3, "disagree": 0}, "mean_difference": -0.01, "mean_absolute_difference_as_percent_of_the_mean_size": 0.1, "mean_absolute_difference_in_changes_between_members_as_percent_of_their_mean_size": 0.0}, "CCSD(T) against ωB97M-V": {"on_each_member's_sign": {"agree": 3, "disagree": 0}, "on_each_pair's_order": {"agree": 3, "disagree": 0}, "mean_difference": 0.103, "mean_absolute_difference_as_percent_of_the_mean_size": 0.9, "mean_absolute_difference_in_changes_between_members_as_percent_of_their_mean_size": 9.8}}}, {"quantity": "the threshold at 0 K of dissociative attachment, with the electron on what remains, in eV", "methods_and_checks": ["A threshold is the least energy that an electron has to bring for the parts at rest, with no barrier or resonance calculated, and a negative one means that the step gives out energy. Single points in PySCF, in a triple-zeta basis with diffuse functions (quadruple zeta for CCSD(T)), on ωB97X-D3(BJ) structures, with a shared spin–orbit shift and, unless the value is vertical, zero-point energy. A member may never have been made. Each ion has the lowest form that any start reached. Other isomers weren't searched for, and may lie lower. Thresholds of attachment aren't checked against measurements."], "members": [{"member": "e⁻ + AlMe2(NH2) → AlMe2⁻ + NH2", "ωB97M-V": 3.84, "PBE0-D3(BJ)": 3.7, "r²SCAN-D4": 3.72, "B2GP-PLYP-D3(BJ)": 3.85, "CCSD(T)": 3.73}, {"member": "e⁻ + AlMe(NH2)2 → AlMe(NH2)⁻ + NH2", "ωB97M-V": 3.72, "PBE0-D3(BJ)": 3.57, "r²SCAN-D4": 3.58, "B2GP-PLYP-D3(BJ)": 3.73, "CCSD(T)": 3.62}, {"member": "e⁻ + Al(NH2)3 → Al(NH2)2⁻ + NH2", "ωB97M-V": 3.58, "PBE0-D3(BJ)": 3.44, "r²SCAN-D4": 3.45, "B2GP-PLYP-D3(BJ)": 3.6, "CCSD(T)": 3.51}], "agreement": {"margin": 0.05, "all methods": {"on_each_member's_sign": {"agree": 3, "disagree": 0}, "on_each_pair's_order": {"agree": 3, "disagree": 0}}, "PBE0-D3(BJ) against ωB97M-V": {"on_each_member's_sign": {"agree": 3, "disagree": 0}, "on_each_pair's_order": {"agree": 3, "disagree": 0}, "mean_difference": -0.143, "mean_absolute_difference_as_percent_of_the_mean_size": 3.9, "mean_absolute_difference_in_changes_between_members_as_percent_of_their_mean_size": 3.8}, "r²SCAN-D4 against ωB97M-V": {"on_each_member's_sign": {"agree": 3, "disagree": 0}, "on_each_pair's_order": {"agree": 3, "disagree": 0}, "mean_difference": -0.13, "mean_absolute_difference_as_percent_of_the_mean_size": 3.5, "mean_absolute_difference_in_changes_between_members_as_percent_of_their_mean_size": 7.7}, "B2GP-PLYP-D3(BJ) against ωB97M-V": {"on_each_member's_sign": {"agree": 3, "disagree": 0}, "on_each_pair's_order": {"agree": 3, "disagree": 0}, "mean_difference": 0.0133, "mean_absolute_difference_as_percent_of_the_mean_size": 0.4, "mean_absolute_difference_in_changes_between_members_as_percent_of_their_mean_size": 3.8}, "CCSD(T) against ωB97M-V": {"on_each_member's_sign": {"agree": 3, "disagree": 0}, "on_each_pair's_order": {"agree": 3, "disagree": 0}, "mean_difference": -0.0933, "mean_absolute_difference_as_percent_of_the_mean_size": 2.5, "mean_absolute_difference_in_changes_between_members_as_percent_of_their_mean_size": 15.4}}}]}